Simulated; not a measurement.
{"formula": "BeGeN2", "space_group": "Pna2_1", "property": "Seebeck coefficient against doping and temperature", "of": {"carriers": "electrons"}, "method": {"name": "Boltzmann equation at a constant relaxation time, on r²SCAN's bands with spin–orbit coupling", "program": "The DFT code and BoltzTraP2 26.3.1"}, "notes": ["BoltzTraP2 interpolated the bands from 143 k-points that symmetry leaves distinct, and misses further points near the edges by about 1 meV.", "Each mass is that of one parabolic band with as many electrons and the same conductivity or Seebeck coefficient.", "The values without an axis are for grains of all orientations side by side.", "While one sign of carrier conducts, the coefficient depends on how the relaxation time changes with energy, and not on its length. The second set of values has scattering in proportion to the density of states, which in doped crystals missed measurements by more, nearly always falling short, and sometimes had the wrong sign.", "Doping only moves the Fermi level in the static crystal's bands, which is crude at 10²¹ per cm³. Phonon drag and polarons are left out, and whether the crystal can be so doped or so heated isn't calculated.", "The remaining notes are on the crystal's structure and ground state.", "The gap in r²SCAN is typically 20 to 30% too narrow, by our tests."], "caution": "Some of these results are doubtful; see the notes after them.", "structure": {"cell": {"a": 5.144, "b": 5.906, "c": 4.838}, "sites": [["Be", "4a", 0.0803, 0.1251, 0], ["Ge", "4a", 0.09, 0.6246, -0.0002], ["N", "4a", 0.0739, 0.1171, 0.366], ["N", "4a", 0.0892, 0.6326, 0.3856]], "relaxed_in": "r²SCAN", "starting_structure": "a calculated one from the Materials Project"}, "values": {"net_doping_per_cm3": [1e+18, 1e+19, 1e+20, 1e+21], "seebeck_coefficient_microvolt_per_K": {"300 K": [-363, -177, -52, null], "600 K": [-454, -260, -99, null], "900 K": [-510, -314, -140, null]}, "seebeck_coefficient_with_scattering_by_density_of_states_microvolt_per_K": {"300 K": [-312, -134, -28, null], "600 K": [-401, -210, -58, null], "900 K": [-452, -258, -87, null]}, "seebeck_coefficient_by_axis_microvolt_per_K": {"a": {"300 K": [-362, -176, -51, null], "600 K": [-453, -259, -97, null], "900 K": [-507, -311, -136, null]}, "b": {"300 K": [-363, -177, -52, null], "600 K": [-455, -261, -100, null], "900 K": [-511, -315, -140, null]}, "c": {"300 K": [-363, -177, -52, null], "600 K": [-455, -261, -100, null], "900 K": [-511, -316, -142, null]}}, "conductivity_over_relaxation_time_1e18_per_ohm_m_s": {"300 K": [0.076, 0.74, 6.6, null], "600 K": [0.071, 0.71, 6.4, null], "900 K": [0.067, 0.67, 6.2, null]}, "conductivity_over_relaxation_time_by_axis_1e18_per_ohm_m_s": {"a": {"300 K": [0.067, 0.66, 5.8, null], "600 K": [0.063, 0.62, 5.6, null], "900 K": [0.059, 0.58, 5.3, null]}, "b": {"300 K": [0.073, 0.72, 6.5, null], "600 K": [0.069, 0.68, 6.3, null], "900 K": [0.065, 0.65, 6.0, null]}, "c": {"300 K": [0.086, 0.85, 7.7, null], "600 K": [0.082, 0.81, 7.4, null], "900 K": [0.078, 0.77, 7.2, null]}}, "fermi_level_above_the_conduction_band_bottom_eV": {"300 K": [-0.04, 0.03, 0.2, null], "600 K": [-0.14, -0.02, 0.19, null], "900 K": [-0.27, -0.08, 0.16, null]}, "conductivity_mass_in_electron_masses": {"300 K": [0.37, 0.38, 0.42, null], "600 K": [0.39, 0.4, 0.44, null], "900 K": [0.42, 0.42, 0.46, null]}, "seebeck_mass_in_electron_masses": {"300 K": [0.36, 0.36, 0.38, null], "600 K": [0.37, 0.37, 0.38, null], "900 K": [0.38, 0.38, 0.4, null]}, "highest_power_factor_over_relaxation_time_1e10_W_per_m_K2_s": {"300 K": 2.4, "600 K": 6.6, "900 K": 13}, "doping_at_that_power_factor_per_cm3": {"300 K": 2e+19, "600 K": 5e+19, "900 K": 5e+20}, "seebeck_coefficient_at_that_power_factor_microvolt_per_K": {"300 K": -129, "600 K": -135, "900 K": -72}, "with_a_coefficient_of_at_least_100_microvolt_per_K": {"highest_power_factor_over_relaxation_time_1e10_W_per_m_K2_s": {"900 K": 12}, "doping_at_that_power_factor_per_cm3": {"900 K": 1e+20}, "seebeck_coefficient_at_that_power_factor_microvolt_per_K": {"900 K": -135}}, "gap_of_these_bands_eV": 4.14}, "ground_state": {"method": "r²SCAN", "program": "dft", "energy_above_hull_meV_per_atom": 0, "magnetic_order": "none"}, "notes_on_the_results": {"notes": ["The bands have a gap of 4.14 eV, against a gap of 4.14 eV without spin–orbit coupling.", "Within 0.3 eV of their bottom, the conduction bands have minima at Γ (one valley).", "A null Seebeck coefficient at one doping is where the Fermi level would lie over 0.5 eV beyond the gap, which wasn't calculated.", "The highest power factor is sought among the dopings of 10¹⁷ to 10²¹ per cm³ that give the coefficient the carriers' own sign, and leave the Fermi level within 0.5 eV of the gap. At 900 K it is still rising at one of those limits. At 900 K its coefficient is under 100 μV/K in size, so the carriers' own conduction of heat would leave a poor thermoelectric."], "on_the_method": {"known_error": "In our only tests with gaps over 1 eV in r²SCAN, on three oxides and TiCoSb, whose gaps reach 2.2 eV, it fell short of all 14 measured coefficients, typically by a third."}}, "run_times": {"this_property": ["r²SCAN+SOC single point with band energies, 3 runs (16 atoms, 72 k-points): from 15 s (bands at 31 k-points) to 27 s (bands at 73 k-points) on 16 vCPUs (AMD EPYC), summing to 64 s.", "BoltzTraP2, band interpolation and Boltzmann transport (16 atoms, 20 bands, 143 irreducible k-points): 7 s on 4 vCPUs (AMD EPYC).", "BoltzTraP2, band interpolation and search for valleys (16 atoms, 20 bands, 143 irreducible k-points): 3 s on 4 vCPUs (AMD EPYC).", "Together these used 18 vCPU-minutes."]}}